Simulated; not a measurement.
{"formula": "Mo2SbSe2", "space_group": "P2_1/m", "property": "plasma frequency and Fermi velocity", "method": {"name": "r²SCAN", "program": "The DFT code and BoltzTraP2 26.3.1", "known_error": "In our tests on 28 metals, its plasma frequencies missed the measured ones by 13% in the median and were mostly too high, most of all in the magnets Fe and FeSn, at 1.7 and 2.6 times the measured."}, "notes": ["BoltzTraP2 interpolated the bands from 270 irreducible k-points. The sums over the Fermi surface are at 300 K, without spin–orbit coupling. The plasma frequency is Drude's, unscreened. All electrons are taken to have one mean free path λ, which isn't calculated. Correlations that make electrons heavier are left out."], "structure": {"cell": {"a": 6.68, "b": 3.281, "c": 9.523, "beta": 103.53}, "sites": [["Mo", "2e", 0.1009, 0.25, 0.1142], ["Mo", "2e", 0.3352, 0.25, 0.5162], ["Sb", "2e", 0.9914, 0.25, 0.6567], ["Se", "2e", 0.4901, 0.25, 0.3005], ["Se", "2e", 0.7272, 0.25, 0.0147]], "relaxed_in": "r²SCAN", "starting_structure": "a calculated one from the Alexandria database"}, "values": {"plasma_frequency_eV": 2.47, "rms_fermi_velocity_1e5_m_per_s": 3.27, "resistivity_times_mean_free_path_1e-16_ohm_m2": 28.7, "lowest_plasma_frequency_eV": 1.18, "highest_plasma_frequency_eV": 3.52, "resistivity_times_mean_free_path_along_best_axis_1e-16_ohm_m2": 15.2, "resistivity_times_mean_free_path_along_worst_axis_1e-16_ohm_m2": 97.6}, "ground_state": {"method": "r²SCAN", "program": "dft", "energy_above_hull_meV_per_atom": 46, "magnetic_order": "none"}, "notes_on_the_results": {"notes": ["The plasma frequency is 3.52 eV along b, 2.12 along [101] and 1.18 at 22° from [10−1], with a root mean square of 2.47. On their own k-mesh, these sums have 0.44 states per eV and atom at the Fermi level.", "The resistivity times λ is 15.2 × 10⁻¹⁶ Ω m² along b, 35.1 along [101] and 97.6 at 19° from [10−1], with a harmonic mean of 28.7."]}, "run_times": {"this_property": ["r²SCAN single point with band energies, 3 runs (10 atoms, 210 k-points): from 11 s (bands at 110 k-points) to 16 s (bands at 320 k-points) on 16 vCPUs (AMD EPYC), summing to 40 s.", "BoltzTraP2, band interpolation and Boltzmann transport, 2 runs (10 atoms, 4 bands): 3 s (110 irreducible k-points) and 4 s (270 irreducible k-points) on 4 vCPUs (AMD EPYC).", "Together these used 11 vCPU-minutes."]}}